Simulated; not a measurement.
{"formula": "Rb2Cd3ScF12", "space_group": "R-3m", "property": "Bader charges", "method": {"name": "r²SCAN, with Bader's analysis of the density", "program": "our DFT code", "known_error": "In our tests on over 100 crystals, our DFT code's and VASP's mean charges of an element differed by 0.01 e in the median, and by about 0.3 e at most, in perchlorates, where our DFT code's match a calculation with all the electrons."}, "notes": ["Sites are numbered by element in the order of the structure's list, and are given only where an element's atoms differ by 0.05 e or more.", "A Bader charge is not an oxidation state: in a salt it's usually smaller, and in an alloy it also counts how the atoms share the space.", "Our own script averages the atoms' charges, and gives any maximum of the density on a bond between two like atoms of a non-metal or metalloid to those atoms.", "Electrons between the atoms, as in an electride, count as an atom's unless the density has a maximum there.", "The remaining notes are on the crystal's structure and ground state.", "r²SCAN can give a metal moments that are too large, or that the real one lacks, and can choose the wrong order."], "caution": "The crystal's structure or ground state is in some doubt; see the notes after the results.", "structure": {"cell": {"a": 7.73, "c": 19.563}, "sites": [["Rb", "6c", 0, 0, 0.3891], ["Cd", "9d", 0.5, 0, 0.5], ["Sc", "3a", 0, 0, 0], ["F", "18h", 0.1245, 0.8755, 0.9426], ["F", "18h", 0.1397, 0.8603, 0.1963]], "relaxed_in": "r²SCAN", "starting_structure": "a calculated one from the Alexandria database"}, "values": {"mean_charges_e": {"Rb": 0.95, "Cd": 1.57, "Sc": 2.25, "F": -0.74}, "charges_of_unlike_sites_e": {"F1": -0.78, "F2": -0.7}, "mean_basin_volumes_Å3": {"Rb": 32.3, "Cd": 13.7, "Sc": 8.0, "F": 17.3}}, "ground_state": {"method": "r²SCAN", "program": "our DFT code", "energy_above_hull_meV_per_atom": 78, "magnetic_order": "ferromagnetic", "kind_of_order_is_decided_in_this_method": false}, "notes_on_the_results": {"notes": ["The basins leave out 5% of the cell, where the density is under 0.001 electrons per bohr³.", "The remaining notes are on the crystal's structure and ground state.", "The magnetic order is undecided, since a rougher run with opposed spins, which are slight within the atomic spheres, ended near or below parallel spins and wasn't followed up.", "The crystal's carriers and moments are those of holes in its anions' p bands. A functional without exact exchange spreads such holes too far, and so can a hybrid on the same symmetric structure. A real crystal would probably trap them, on single anions or in bonds between two, and not be a magnetic metal."]}, "run_times": {"this_property": ["Our DFT code, r²SCAN single point with Bader charges (18 atoms, 320 k-points, spin-polarised): 37 s on 16 vCPUs (Intel Xeon)."]}}